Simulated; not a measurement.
{"formula": "Na2CuNbS4", "space_group": "P-42m", "property": "electric field gradients and quadrupole couplings", "method": {"name": "r²SCAN+rVV10", "program": "dft", "known_error": "In our tests on 74 crystals, 83 quadrupole couplings of various elements lay typically 10% from the measured ones, and within 25% four times in five, though small ones can be far off."}, "notes": ["The gradients are for atoms at rest. Vzz is the tensor's principal value of largest size. A coupling is the size of eQVzz/h, for the isotope's tabulated quadrupole moment Q (Stone, IAEA, INDC(NDS)-0833, 2021).", "The remaining notes are on the crystal's structure and ground state.", "r²SCAN+rVV10 puts Cu's and Ag's filled d levels too high, so such a compound's gap is typically 0.6 to 1.1 eV too narrow, and can close."], "values": {"sites": {"Na": {"Vzz_1e21_V_per_m2": -1.08, "asymmetry": 0.27, "isotope": "23Na", "quadrupole_coupling_size_MHz": 2.71, "highest_NQR_line_MHz": 1.37}, "Cu": {"Vzz_1e21_V_per_m2": -1.3, "asymmetry": 0.0, "Vzz_axis": "along c", "isotope": "63Cu", "quadrupole_coupling_size_MHz": 6.93, "highest_NQR_line_MHz": 3.46}, "Nb": {"Vzz_1e21_V_per_m2": -5.65, "asymmetry": 0.0, "isotope": "93Nb", "quadrupole_coupling_size_MHz": 43.7, "highest_NQR_line_MHz": 7.28}, "S": {"Vzz_1e21_V_per_m2": 3.91, "asymmetry": 0.31, "isotope": "33S", "quadrupole_coupling_size_MHz": 6.56, "highest_NQR_line_MHz": 3.33}}}, "structure": {"cell": {"a": 6.809, "c": 5.504}, "sites": [["Na", "2e", 0.5, 0, 0], ["Cu", "1b", 0.5, 0.5, 0.5], ["Nb", "1d", 0.5, 0.5, 0], ["S", "4n", 0.3078, 0.3078, 0.2472]], "relaxed_in": "r²SCAN+rVV10", "starting_structure": "a calculated one from the Open Quantum Materials Database"}, "ground_state": {"method": "r²SCAN+rVV10", "program": "dft", "energy_above_hull_meV_per_atom": 76, "magnetic_order": "none"}, "notes_on_the_results": {"notes": ["By Löwdin's projections, Cu's d orbitals hold 9.71 electrons, and dxy + dx²−y² − (dxz + dyz)/2 − dz² is +0.03, with z along the axis of Vzz. These counts move charge from anions to cations, so they compare only between sites with like neighbours, and to about 0.03 electron. A positive imbalance makes Vzz more positive, but uneven p orbitals, which aren't counted, often outweigh it."]}, "run_times": {"this_property": ["r²SCAN+rVV10 single point with electric field gradients (8 atoms, 144 k-points): 21 s on 4 vCPUs (Intel Xeon).", "r²SCAN+rVV10 single point (8 atoms, 144 k-points): 47 s on 4 vCPUs (Intel Xeon).", "Together these used 4.5 vCPU-minutes."]}}